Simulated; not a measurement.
{"formula": "BaTm2ZnO5", "space_group": "Pnma", "property": "relaxed structure and ground state", "method": {"name": "r²SCAN0", "program": "our DFT code", "in_general": "The crystal is relaxed with density functional theory in our DFT code, a plane-wave PAW code, using r²SCAN0, a hybrid of r²SCAN with a quarter of exact exchange, with spin. DFT starts from a learned potential's guess (PET-MAD or PET-OMat) where that lies near the starting structure, and from the starting structure too where the guess goes far. A few collinear magnetic orders are tried wherever a moment survives, and the relaxation keeps the starting symmetry unless such an order lowers it. All this is at 0 K, for perfectly ordered crystals, without zero-point energy, spin–orbit coupling, a Hubbard U or long-range dispersion forces. Here r²SCAN relaxes each crystal first and searches its magnetic orders. r²SCAN0 then relaxes it again on a coarser k-mesh, and its energy is corrected to the usual mesh by the change that r²SCAN shows between the two. In HSE06, where we tested it, that leaves an error of about 2 meV per atom in an insulator, and up to 20 in a metal. Where both functionals give a crystal no moments and a gap of over 0.15 eV, and r²SCAN shows that the coarser mesh displaces its structure, that is corrected in the same way.", "caveats": ["Holding 4f in the core can leave false steps in formation energy against La and Lu, which keep it in the valence. We haven't measured them in r²SCAN0. A frozen 4f shell overstates the lanthanides' contraction. In our r²SCAN tests against measured cells, insulators' volumes were typically 2% too large with Pr or Nd and 1 to 2% too small with Dy to Tm, against 0.5% too large with Y, La or Lu.", "Our PAW files hold the 4f electrons of Tm in the core, as those of a trivalent ion, so its 4f moments and levels are left out unless a method treats that shell by name."]}, "notes": ["Tm is calculated as trivalent, with its 4f electrons held in the core, so their moment and levels are left out. Its PAW file is pslibrary's, regenerated by Quantum ESPRESSO 7.5's atomic code with an added f projector that was set by agreement with VASP.", "Holding 4f in the core can leave false steps in formation energy against La and Lu, which keep it in the valence. We haven't measured them in r²SCAN0. A frozen 4f shell overstates the lanthanides' contraction. In our r²SCAN tests against measured cells, insulators' volumes were typically 2% too large with Pr or Nd and 1 to 2% too small with Dy to Tm, against 0.5% too large with Y, La or Lu."], "values": {"volume_Å3_per_atom": 13.11, "density_g_per_cm3": 8.73, "formation_energy_eV_per_atom": -3.271, "band_gap_eV": 5.86, "least_direct_gap_eV": 5.86, "magnetic_order_without_4f_moments": "none"}, "structure": {"cell": {"a": 12.112, "b": 5.614, "c": 6.941}, "sites": [["Ba", "4c", 0.101, 0.25, 0.0779], ["Tm", "4c", 0.208, 0.25, 0.6215], ["Tm", "4c", 0.4258, 0.25, 0.9008], ["Zn", "4c", 0.3491, 0.25, 0.3096], ["O", "4c", 0.3979, 0.25, 0.5788], ["O", "8d", 0.066, 0.5008, 0.6639], ["O", "8d", 0.2248, 0.5001, 0.3616]], "relaxed_in": "r²SCAN0", "starting_structure": "a measured one from the Crystallography Open Database", "before_relaxation": {"space_group": "Pnma", "cell": {"a": 12.254, "b": 5.678, "c": 7.019}, "sites": [["Ba", "4c", 0.1001, 0.25, 0.0765], ["Tm", "4c", 0.2065, 0.25, 0.6208], ["Tm", "4c", 0.4278, 0.25, 0.8963], ["Zn", "4c", 0.3445, 0.25, 0.3092], ["O", "4c", 0.4029, 0.25, 0.61], ["O", "8d", 0.0769, 0.526, 0.672], ["O", "8d", 0.231, 0.501, 0.367]]}}, "measured": ["Measured at an unlisted temperature: a = 12.254 Å, b = 5.678 Å and c = 7.019 Å (Kaduk et al., Journal of Research of the National Institute of Standards and Technology, 1999; COD 1521353). The relaxed volume is 3.4% smaller. In the measured cell, the relaxed fractional coordinates put every atom within 0.23 Å of its measured place."], "notes_on_the_results": {"notes": ["Relaxed BaTm₂ZnO₅: space group Pnma, 36 atoms in the primitive cell, 13.11 Å³ per atom, 8.73 g/cm³", "Neighbours: Ba has 11 O at 2.69 to 3.23 Å and 1 Zn at 3.15 Å. Tm1 and Tm2 have 7 O at 2.24 to 2.33 Å and 1 Zn at 2.76 to 2.99 Å. Zn has 5 O (1 at 1.96, 2 at 2.01 and 2 at 2.09 Å) and 2 Tm at 2.76 and 2.99 Å [ZnO₅ square pyramid]. O1 has 1 Zn at 1.96 Å, 2 Tm at 2.26 and 2.32 Å and 3 Ba (1 at 2.69 and 2 at 2.81 Å). O2 and O3 have 1 Zn at 2.01 to 2.09 Å, 3 Tm at 2.24 to 2.33 Å and 2 Ba at 2.85 to 3.23 Å. The shortest Tm–Tm distance is 3.27 Å, Ba–Tm 3.42 Å and Ba–Ba 3.88 Å.", "DFT ends in this structure both from the starting structure and from a learned potential's guess.", "Formation energy: −3.271 eV per atom, from bcc Ba (space group Im-3m), hcp Tm (space group P6_3/mmc, with weak ferromagnetic 5d moments in r²SCAN0), hcp Zn (space group P6_3/mmc) and O₂ molecules.", "Magnetism: no moments. Tm's 4f moment is left out, since its 4f electrons are held in the core.", "r²SCAN had relaxed the crystal to 13.28 Å³ per atom.", "Band gap (r²SCAN0): 5.86 eV, direct, at Γ. On this structure r²SCAN's gap is 3.71 eV, and direct."]}, "run_times": {"this_calculation": ["The learned potential PET-OMat, first guess at the structure, which DFT may not use (36 atoms): 8 s on 4 vCPUs (Intel Xeon).", "Our DFT code, r²SCAN single point, 4 runs (36 atoms): from 20 s (80 k-points) to 30 s (24 k-points, spin-polarised) on 16 vCPUs (Intel Xeon), summing to 1.8 min.", "Our DFT code, r²SCAN single point (36 atoms, 8 k-points): 15 s on 4 vCPUs (Intel Xeon).", "Our DFT code, r²SCAN relaxation, 2 runs (36 atoms): 17 s (24 k-points, 5 steps) and 20 s (18 k-points, 6 steps) on 16 vCPUs (Intel Xeon).", "Our DFT code, r²SCAN0 relaxation (36 atoms, 8 k-points, 6 steps): 10 min on 16 vCPUs (Intel Xeon).", "Our DFT code, r²SCAN single point with band energies (36 atoms, 24 k-points, bands at 60 k-points): 48 s on 16 vCPUs (Intel Xeon).", "Our DFT code, r²SCAN single point with band energies (36 atoms, 24 k-points, bands at 4 k-points): 35 s on 4 vCPUs (Intel Xeon).", "Our DFT code, r²SCAN0 single point with band energies (36 atoms, 18 k-points, bands at 1 k-point): 3.1 min on 16 vCPUs (AMD EPYC).", "Together these used 4.4 vCPU-hours."]}}